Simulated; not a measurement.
{"formula": "Mn3FeB4", "space_group": "Pm", "property": "surface energy and work function", "of": {"face": "(0 1 2)", "terminations": ["2 B, with MnFe at 0.16 Å beneath it as cut", "2 B, with 2 Mn at 0.16 Å beneath it as cut"]}, "method": {"name": "r²SCAN on a slab", "program": "dft", "known_error": "In our r²SCAN tests on four faces of Fe and Ni, work functions were 0.25 to 1.0 eV too low, and Fe's mean surface energy matched measurement; other magnets' are untested."}, "notes": ["The slab was started in the crystal's magnetic order, and no other was tried at the face.", "The surface stress is rough: in our test on one face of a metal, it went from 0.8 to 1.9 N/m with the mesh and the thickness.", "The moments are sizes, for each element's outermost atoms, however deep those lie. Each is within a sphere whose radius is about 0.4 of its atom's shortest bond, so a change in that bond at the face changes the value by that alone.", "The slab's two sides differ, so its energy and stress are their means, and any pair of numbers is in the order of the terminations.", "The slab is bare and stoichiometric. A learned potential (PET-OMat) chose its cut and starting positions, from which r²SCAN relaxed it, with its middle held. A reconstruction may have been missed, and no other thickness was tried.", "The remaining notes are on the crystal's structure and ground state.", "r²SCAN puts the magnetic metals Cr, Fe and Co too low in energy beside many of their compounds, so one that has been made can seem unstable, most of all where that element is among its competing phases.", "r²SCAN can give a metal moments that are too large, or that the real one lacks, and can choose the wrong order."], "values": {"mean_surface_energy_J_per_m2": 2.28, "work_function_eV": [4.9, 4.85], "mean_tensile_surface_stress_averaged_over_directions_N_per_m": 4.0, "outer_atoms_move_out_from_slab_middle_A": [{"B": -0.04}, {"B": -0.04}], "moment_within_spheres_of_topmost_atoms_μB": [{"Mn": 2.89, "Fe": 2.35}, {"Mn": 2.88, "Fe": 1.82}], "their_moment_within_spheres_in_the_crystal_μB": [{"Mn": 2.02, "Fe": 2.01}, {"Mn": 2.25, "Fe": 2.01}]}, "structure": {"cell": {"a": 4.091, "b": 2.943, "c": 5.496, "beta": 90.03}, "sites": [["Mn", "1a", 0, 0, 0], ["Mn", "1a", 0.2561, 0, 0.4961], ["Mn", "1b", 0.4995, 0.5, 0.848], ["Fe", "1b", 0.7565, 0.5, 0.3484], ["B", "1a", 0.4948, 0, 0.1378], ["B", "1a", 0.7616, 0, 0.6402], ["B", "1b", 0.2639, 0.5, 0.2076], ["B", "1b", 0.9944, 0.5, 0.7077]], "relaxed_in": "r²SCAN", "starting_structure": "a calculated one from the Open Quantum Materials Database", "slab": {"atoms": 48, "thickness_A": 12.0, "surface_cell": {"a": 4.09, "b": 8.05, "gamma": 90.0}}}, "ground_state": {"method": "r²SCAN", "program": "dft", "energy_above_hull_meV_per_atom": 3, "magnetic_order": "ferromagnetic"}, "notes_on_the_results": {"notes": ["The cut breaks 27.3 Mn–B (2.15 to 2.20 Å), 24.3 Mn–Mn (2.63 to 2.96 Å), 15.2 Mn–Fe (2.61 to 2.94 Å), 9.1 Fe–B (2.16 to 2.20 Å) and 6.1 B–B (1.79 Å) bonds per nm², for the two new faces together."]}, "run_times": {"this_property": ["The learned potential PET-OMat, first guess at the structure, which DFT may not use (8 atoms): 9 s on 4 vCPUs (AMD EPYC).", "The learned potential PET-OMat, screening and relaxations of candidate slabs, 3 runs (at most 96 atoms): from 48 s (1 face) to 4.5 min (15 faces) on 16 vCPUs (AMD EPYC), summing to 6.2 min.", "r²SCAN relaxation in a fixed cell, 5 runs (spin-polarised, cell with vacuum): from 38 s (16 atoms, 117 k-points, 5 steps) to 6.6 min (48 atoms, 52 k-points, 6 steps) on 16 vCPUs (Intel Xeon), summing to 14 min.", "r²SCAN single point, 9 runs (spin-polarised): from 57 s (8 atoms, 3,040 k-points) to 6.9 min (48 atoms, 98 k-points, cell with vacuum) on 16 vCPUs (Intel Xeon), summing to 23 min.", "Together these used 12 vCPU-hours.", "These runs were for 5 cuts of its faces together."]}}